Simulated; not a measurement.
{"formula": "RbPuSbO6", "space_group": "Imma", "property": "altermagnetism and spin splitting", "method": {"name": "r²SCAN", "program": "dft", "known_error": "Its classing of a given order agreed with a second analysis for all 137 antiferromagnets in our tests, and r²SCAN overstated the largest splitting by 40% in the one metal that we set against photoemission (Yang et al., arXiv:2405.12575)."}, "notes": ["The remaining notes are on the crystal's structure and ground state.", "A partly filled 5f shell has several states in r²SCAN, and a calculation can end in one that is up to 0.1 eV per atom above the lowest, with another gap and another ranking of the magnetic orders.", "The moments on plutonium are the spins alone, without the orbital moment, which opposes the spin and is usually as large or larger. The real moments on plutonium, and their order, may be quite different, or they may vanish.", "r²SCAN puts the filled 5f levels of plutonium too high and the empty ones too low, so the real gap may be much wider than r²SCAN's, as it was by 1.5 to 2 eV in our tests of three dioxides.", "The ground state's two gaps alone don't show whether spin–orbit coupling has inverted the bands.", "With spin–orbit coupling a gap in r²SCAN is usually too narrow, unless the bands are inverted, so it needn't be nearer the real one than the gap without.", "r²SCAN can choose the wrong magnetic order, or give one to a crystal that really has none."], "values": {"is_altermagnet": true, "largest_spin_moment_within_a_sphere_μB": 2.03, "wave_type": "d", "mean_splitting_in_the_top_1_eV_of_filled_states_eV": 0.018, "mean_splitting_in_the_bottom_1_eV_of_empty_states_eV": 0.014, "largest_splitting_in_those_filled_states_eV": 0.104, "is_clearly_below_other_sorts_of_order": true, "best_other_order_less_best_altermagnet_meV_per_magnetic_atom": 1.3}, "structure": {"cell": {"a": 7.26, "b": 7.761, "c": 10.686}, "sites": [["Rb", "4e", 0, 0.25, 0.6069], ["Pu", "4a", 0, 0, 0], ["Sb", "4c", 0.25, 0.25, 0.25], ["O", "4e", 0, 0.25, 0.318], ["O", "4e", 0, 0.25, 0.9287], ["O", "16j", 0.1984, 0.0651, 0.1259]], "relaxed_in": "r²SCAN", "starting_structure": "a calculated one from the Alexandria database"}, "ground_state": {"method": "r²SCAN", "program": "dft", "energy_above_hull_meV_per_atom": 64, "magnetic_order": "antiferromagnetic"}, "notes_on_the_results": {"notes": ["In the calculated order, spins are opposed in all of the Pu–Pu pairs at 3.88 Å. The real crystal's pattern can be another.", "It is an altermagnet, of d-wave type. No translation or inversion takes one spin's atoms to the other's, but a twofold rotation does. So the two spins' bands are split, with a sign that changes across two surfaces through Γ. Of the orders that were searched, the best that isn't an altermagnet lies 1.3 meV per Pu higher. That compares the best order of each sort on the structure and k-points of the search's rougher runs, and so leaves out what each gains by relaxing. An order that alternates from cell to cell is no altermagnet. For each of the 4 distinct ways to double the cell, the one that is most like this order was also run, with no atom moved from this order's own relaxed structure. The lowest of those, which alternates across the (101) planes, lies 1.3 meV per Pu higher. The energy that is given for the best other order counts the lowest of the doubled cells too.", "The splittings leave out spin–orbit coupling, and are between each band and the same band of the other spin at its k-point. A mean splitting is over a mesh of 251 k-points that is skewed to keep off the planes where symmetry allows no splitting. The largest splitting found in the top 1 eV of the filled states is 0.10 eV, between −1.06 and −0.95 eV from the valence top, at a point near k = (0.13, 0.32, 0.4). Bands are paired in order of energy, which understates a splitting where they cross. Here k is in the reciprocal axes of the conventional cell."]}, "run_times": {"this_property": ["r²SCAN single point with band energies (18 atoms, 5×5×5 k-mesh, bands at 125 k-points, spin-polarised): 2.0 min on 16 vCPUs (Intel Xeon).", "r²SCAN single point, 5 runs (spin-polarised): from 37 s to 3.8 min (both of those: 36 atoms, 32 k-points) on 16 vCPUs (Intel Xeon), summing to 7.6 min.", "Together these used 2.6 vCPU-hours."]}}